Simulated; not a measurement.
{"formula": "RbAu", "space_group": "Pm-3m", "property": "electronic permittivity and Born charges", "method": {"name": "HSE06 perturbation theory, with the ions held, on the structure from r²SCAN", "program": "dft", "known_error": "In our tests of HSE06 on 19 crystals without moments, the electronic permittivity was typically 2% from the measured one, and at worst 35% too low."}, "notes": ["The indices and the reflectance, at normal incidence, hold well below the gap and above the vibrations, and the polarisability is by Clausius and Mossotti's relation.", "The structure's stability wasn't tested in HSE06.", "The values leave out spin–orbit coupling.", "The remaining notes are on the crystal's structure and ground state.", "A real form can lie above another if it is made at high pressure or temperature. DFT can also misrank two forms, as r²SCAN puts rutile above anatase, and hcp Co above bcc.", "In an intermetallic compound, boride, carbide or silicide of a transition metal, the gap in r²SCAN can be too wide as well as too narrow."], "caution": "Some of these results are doubtful; see the notes after them.", "values": {"electronic_permittivity": 5.53, "refractive_index": 2.35, "principal_refractive_indices": [2.352, 2.352, 2.352], "birefringence": 0.0, "reflectance_below_the_gap": 0.163, "electronic_polarisability_Å3_per_formula_unit": 9.88, "electronic_permittivity_tensor": [[5.53, 0, 0], [0, 5.53, 0], [0, 0, 5.53]], "born_charges_e": [{"site": "Rb", "mean": 1.16}, {"site": "Au", "mean": -1.16}]}, "structure": {"cell": {"a": 4.098}, "sites": [["Rb", "1a", 0, 0, 0], ["Au", "1b", 0.5, 0.5, 0.5]], "relaxed_in": "r²SCAN", "starting_structure": "a measured one from the Crystallography Open Database"}, "ground_state": {"method": "r²SCAN", "program": "dft", "energy_above_hull_meV_per_atom": 24, "magnetic_order": "none"}, "notes_on_the_results": {"notes": ["Where the gap without exact exchange is narrow or closed, as it is here, HSE06's electronic permittivity can be far off.", "The remaining notes are on the crystal's structure and ground state.", "The crystal lies 24 meV per atom above another structure of this formula, one from Alexandria in space group Cmcm."]}, "run_times": {"this_property": ["HSE06 single point (2 atoms, 54 k-points): 5 s on 16 vCPUs (AMD EPYC).", "HSE06 DFPT permittivity and Born charges with their ground state (2 atoms, 54 k-points, 768-point non-uniform k-mesh for the field's response in a reduced basis, 3×3×3 k-mesh for the exact exchange in that response): 4.1 min on 16 vCPUs (Intel Xeon).", "Together these used 67 vCPU-minutes."]}}